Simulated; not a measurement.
{"formula": "Ca2MgGe2O7", "space_group": "P-42_1m", "property": "piezoelectric response", "method": {"name": "r²SCAN, from the Berry phases and stresses of strained cells, the Born charges and the vibrations at Γ, at 0 K", "program": "dft", "known_error": "In our tests of r²SCAN on three crystals like wurtzite, d₃₃ was 2 to 20% from the measured one, and a soft crystal's coefficients, or those whose electrons' and atoms' parts largely cancel, can be much further off."}, "notes": ["The remaining notes are on the crystal's structure and ground state.", "The gap in r²SCAN is typically 20 to 30% too narrow, by our tests."], "values": {"largest_longitudinal_e_C_per_m2": null, "largest_longitudinal_d_pC_per_N": null, "largest_shear_d_pC_per_N": null, "size_of_hydrostatic_d_pC_per_N": null, "largest_longitudinal_g_mV_m_per_N": null, "largest_thickness_coupling_k2_percent": null, "largest_shear_thickness_coupling_k2_percent": null, "largest_clamped_film_e31f_C_per_m2": null, "largest_harvesting_figure_GPa": null, "e_C_per_m2": null, "d_pC_per_N": null}, "structure": {"cell": {"a": 7.982, "c": 5.143}, "sites": [["Ca", "4e", 0.1664, 0.6664, 0.4896], ["Mg", "2a", 0, 0, 0], ["Ge", "4e", 0.3554, 0.8554, 0.0595], ["O", "2c", 0, 0.5, 0.7952], ["O", "4e", 0.3605, 0.8605, 0.7246], ["O", "8f", 0.0864, 0.1726, 0.7775]], "relaxed_in": "r²SCAN", "starting_structure": "a calculated one from the Open Quantum Materials Database"}, "ground_state": {"method": "r²SCAN", "program": "dft", "energy_above_hull_meV_per_atom": 54, "magnetic_order": "none"}, "notes_on_the_results": {"notes": ["No reliable coefficients were found. A vibration at Γ is imaginary, at 77i cm⁻¹, so in r²SCAN the crystal would distort, unless zero-point motion or heat holds it. The response to a strain is given only at a minimum. That vibration's kinetic energy is 50% Ca and 46% O. Moving the atoms along the vibration at 77i cm⁻¹ would lower the space group to P-4."]}, "run_times": {"this_property": ["r²SCAN DFPT Γ-point phonons, permittivity and Born charges with their ground state (24 atoms, 24 k-points, further k-points of its own for the field's response): 32 s on 16 vCPUs (AMD EPYC)."]}}